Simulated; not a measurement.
{"formula": "Rb3ScNp2S6", "space_group": "C2/m", "property": "relaxed structure and formation energy", "method": {"name": "r²SCAN+rVV10", "program": "dft", "known_error": "On compounds of Pa to Cm in our tests, with or without rVV10, it missed over 50 measured formation enthalpies by 0.07 to 0.08 eV per atom and 147 volumes by 2.2% on average."}, "notes": ["A learned potential took the relaxation's first steps, and DFT finished it. No distortion of lower symmetry was looked for, except any that an order of spins or orbitals brings, so the crystal may be unstable against one.", "The values with spin–orbit coupling rest on a further run, with no atom moved and the spins started along c. All the others leave it out. With Pa to Cm we haven't tested the coupling's effect on the formation energy against measurement, and it can differ much between functionals and between programs.", "The hull is built from a list of measured and predicted phases of these elements, in the same method. Most of those were relaxed by a learned potential and then loosely by DFT, which in a few left the potential's cell as it was.", "In our tests the cohesive energies of 22 transition metals missed by 0.4 eV per atom on average, and a compound carries its elements' errors in proportion.", "In our tests the cohesive energies of Th to Cm missed by up to 1 eV per atom.", "A label such as Rb1 counts that element's sites, in the structure's order.", "The formation energy is relative to bcc Rb, hcp Sc (ferromagnetic in r²SCAN+rVV10, unlike the real metal; the moments lower that metal by about 40 meV per Sc atom), α-Np and orthorhombic S₈.", "Our list of phases has no other structure of this formula, so none was compared.", "A partly filled 5f shell has several states in r²SCAN, and a calculation can end in one that is up to 0.1 eV per atom above the lowest, with another gap and another ranking of the magnetic orders.", "The moments on neptunium are the spins alone, without the orbital moment, which opposes the spin and is usually as large or larger. The real moments on neptunium, and their order, may be quite different, or they may vanish.", "Neptunium has no stable isotope, so this crystal is radioactive.", "Its two gaps alone don't show whether spin–orbit coupling has inverted the bands.", "With spin–orbit coupling a gap in r²SCAN+rVV10 is usually too narrow, unless the bands are inverted, so it needn't be nearer the real one than the gap without.", "r²SCAN+rVV10 can choose the wrong magnetic order, or give one to a crystal that really has none."], "caution": "Some of these results are doubtful; see the notes after them.", "values": {"formation_energy_eV_per_atom": -1.944, "energy_above_hull_meV_per_atom": 12, "cohesive_energy_eV_per_atom": 4.86, "band_gap_eV": 0.5, "gap_is_direct": false, "least_direct_gap_eV": 0.71, "density_g_per_cm3": 4.95, "volume_Å3_per_atom": 27.06, "magnetic_order": "ferromagnetic", "kind_of_order_is_decided_in_this_method": false, "net_moment_μB_per_formula_unit": 8.0, "formation_energy_with_spin_orbit_eV_per_atom": -1.913, "band_gap_with_spin_orbit_eV": 0.3, "dimensions_of_bonding": 3, "is_polar": false, "nearest_neighbours_Å": {"Sc–S": 2.65, "Np–S": 2.82, "Rb–S": 3.27}, "neighbours": {"Rb1": "6 S (4 at 3.27 and 2 at 3.40 Å) [RbS₆ octahedron, angles 72 to 108°]", "Rb2": "6 S (2 at 3.27, 2 at 3.28 and 2 at 3.38 Å) [RbS₆ octahedron, angles 72 to 105°]", "Sc": "6 S (4 at 2.65 and 2 at 2.66 Å) [ScS₆ octahedron]", "Np": "6 S at 2.82 Å [NpS₆ octahedron, angles 81 to 96°]", "S1": "1 Sc at 2.66 Å, 2 Np at 2.82 Å and 3 Rb (2 at 3.28 and 1 at 3.40 Å)", "S2": "1 Sc at 2.65 Å, 2 Np at 2.82 Å and 3 Rb (2 at 3.27 and 1 at 3.38 Å)"}, "lowest_mixture_of_other_formulas": [{"formula": "RbNpS2", "space_group": "R-3m", "share_of_atoms": 0.667, "formation_energy_eV_per_atom": -1.922, "structure_is_from": "Alexandria"}, {"formula": "RbScS2", "space_group": "R-3m", "share_of_atoms": 0.333, "formation_energy_eV_per_atom": -2.024}], "energy_above_that_mixture_meV_per_atom": 12}, "structure": {"cell": {"a": 7.033, "b": 12.181, "c": 7.936, "beta": 107.21}, "sites": [["Rb", "2a", 0, 0, 0], ["Rb", "4g", 0, 0.3308, 0], ["Sc", "2d", 0, 0.5, 0.5], ["Np", "4h", 0, 0.1664, 0.5], ["S", "4i", 0.2492, 0, 0.6928], ["S", "8j", 0.2215, 0.3424, 0.6917]], "relaxed_in": "r²SCAN+rVV10", "before_relaxation": {"source": "a calculated one from the Alexandria database", "space_group": "C2/m", "cell": {"a": 6.998, "b": 12.12, "c": 8.009, "beta": 106.94}, "sites": [["Rb", "2a", 0, 0, 0], ["Rb", "4g", 0, 0.3328, 0], ["Sc", "2d", 0, 0.5, 0.5], ["Np", "4h", 0, 0.1666, 0.5], ["S", "4i", 0.241, 0, 0.6886], ["S", "8j", 0.2237, 0.339, 0.6883]]}}, "notes_on_the_results": {"notes": ["Through its 6 S, Sc shares edges with 6 Np. Through its 6 S, Np shares edges with 3 Sc and 3 Np. That count leaves out Rb.", "The magnetic order is undecided, since the lowest states are too close to rank with confidence.", "The gap depends on the order: in r²SCAN+rVV10 and on the same k-points, another state, with opposed spins and no net moment, has a gap that is 0.12 eV wider.", "The band gap is indirect, from Γ to the zone-boundary point k = (0, 1, 0). Both edges of the gap belong to the majority spin. The least direct gap within one spin lies at the zone-boundary point k = (0.5, 0.5, −0.5). r²SCAN puts the filled 5f levels of neptunium too high and the empty ones too low, so the real gap may be much wider than r²SCAN's. Here k is in the reciprocal axes of the conventional cell.", "A run with spin–orbit coupling can settle in several states, so it was started both afresh and from the saved density of a run without the coupling. The start from the density gives the values with the coupling, since it ended 161 meV per Np atom below the fresh start, which had no gap, or one under 0.05 eV. These starts can't rule out a still lower state. Each run that read the density was on the DFT code, and its time includes a repeat of the run that saved it."]}, "run_times": {"relaxation_and_ground_state": ["The learned potential PET-OMat, first guess at the structure, which DFT may not use (12 atoms): 7 s on 4 vCPUs (AMD EPYC).", "r²SCAN+rVV10 single point (12 atoms, 30 k-points, spin-polarised): 6.9 min on 4 vCPUs (Intel Xeon).", "r²SCAN+rVV10 single point, 17 runs (spin-polarised): from 18 s (12 atoms, 4×4×4 k-mesh, light settings) to 8.0 min (12 atoms, 192 k-points) on 16 vCPUs, summing to 39 min.", "r²SCAN+rVV10 relaxation (12 atoms, 63 k-points, spin-polarised, 6 steps): 2.2 min on 16 vCPUs (Intel Xeon).", "r²SCAN+rVV10 single point with band energies, 3 runs (12 atoms, spin-polarised): from 2.9 min (36 k-points, bands at 14 k-points) to 6.5 min (162 k-points, bands at 136 k-points) on 16 vCPUs (Intel Xeon), summing to 16 min.", "r²SCAN+rVV10+SOC single point with band energies (12 atoms, 36 k-points, bands at 14 k-points): 3.3 min on 16 vCPUs (Intel Xeon).", "r²SCAN+rVV10+SOC single point with band energies, 2 runs (12 atoms, 36 k-points): 30 min (bands at 14 k-points) and 51 min (with a search for the band edges over many further k-points) on 4 vCPUs (Intel Xeon).", "Together these used 22 vCPU-hours."]}}